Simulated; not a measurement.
{"formula": "NiAsO2", "space_group": "P1", "property": "band gap", "method": {"name": "HSE06, without phonons or spin–orbit coupling", "program": "dft", "known_error": "In our tests on 44 magnetic insulators of 3d metals, HSE06 missed the measured gap, mostly an edge of absorption, by 0.7 eV on average, and was usually too wide."}, "notes": ["Whether the gap is direct is judged in the zone of the magnetic cell, which is twice as large as the crystal's primitive cell and folds its bands.", "The remaining notes are on the crystal's structure and ground state.", "r²SCAN+U can choose the wrong magnetic order, or give one to a crystal that really has none."], "structure": {"cell": {"a": 4.069, "b": 5.091, "c": 5.812, "alpha": 69.85, "beta": 79.7, "gamma": 72.17}, "sites": [["Ni", "1a", 0, 0, 0], ["Ni", "1a", 0.1866, 0.7182, 0.6181], ["As", "1a", 0.6544, 0.6695, 0.8609], ["As", "1a", 0.7716, 0.4344, 0.4213], ["O", "1a", 0.0171, 0.6911, 0.3243], ["O", "1a", 0.0682, 0.1368, 0.598], ["O", "1a", 0.5191, 0.9558, 0.9856], ["O", "1a", 0.8015, 0.3508, 0.1308]], "relaxed_in": "r²SCAN+U (U = 2.4 eV on Ni)", "starting_structure": "a calculated one from the Alexandria database"}, "values": {"band_gap_eV": 1.86, "gap_type": "indirect", "least_direct_gap_eV": 2.17, "sizes_of_the_largest_moments_within_atomic_spheres_μB": {"Ni": 1.65}}, "ground_state": {"method": "r²SCAN+U", "program": "dft", "energy_above_hull_meV_per_atom": 273, "band_gap_eV": 1.16, "magnetic_order": "antiferromagnetic"}, "run_times": {"this_property": ["HSE06 single point with band energies (16 atoms, 48 k-points, bands at 8 k-points, spin-polarised): 86 s on 16 vCPUs (AMD EPYC)."]}}